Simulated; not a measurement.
{"formula": "K4TlNp3Se8", "space_group": "R-3m", "property": "relaxed structure and formation energy", "method": {"name": "r²SCAN+rVV10", "program": "dft", "known_error": "On compounds of Pa to Cm in our tests, with or without rVV10, it missed over 50 measured formation enthalpies by 0.07 to 0.08 eV per atom and 147 volumes by 2.2% on average."}, "notes": ["A learned potential took the relaxation's first steps, and DFT finished it. No distortion of lower symmetry was looked for, except any that an order of spins or orbitals brings, so the crystal may be unstable against one.", "The values with spin–orbit coupling rest on a further run, with no atom moved and the spins started along c. All the others leave it out. With Pa to Cm we haven't tested the coupling's effect on the formation energy against measurement, and it can differ much between functionals and between programs.", "The hull is built from a list of measured and predicted phases of these elements, in the same method. Most of those were relaxed by a learned potential and then loosely by DFT, which in a few left the potential's cell as it was.", "In our tests the cohesive energies of Th to Cm missed by up to 1 eV per atom.", "Without spin–orbit coupling, which lowers free atoms of Tl, Pb, Bi and Po, the cohesive energy is too high.", "The states at the Fermi level are averaged over about 0.1 eV.", "A label such as K1 counts that element's sites, in the structure's order.", "The formation energy is relative to bcc K, hcp Tl, α-Np and trigonal Se.", "Our list of phases has no other structure of this formula, so none was compared.", "A partly filled 5f shell has several states in r²SCAN, and a calculation can end in one that is up to 0.1 eV per atom above the lowest, with another gap and another ranking of the magnetic orders.", "The moments on neptunium are the spins alone, without the orbital moment, which opposes the spin and is usually as large or larger. The real moments on neptunium, and their order, may be quite different, or they may vanish.", "Neptunium has no stable isotope, so this crystal is radioactive.", "r²SCAN+rVV10 can give a metal moments that are too large, or that the real one lacks, and can choose the wrong order."], "caution": "Some of these results are doubtful; see the notes after them.", "values": {"formation_energy_eV_per_atom": -1.548, "energy_above_hull_meV_per_atom": 23, "cohesive_energy_eV_per_atom": 4.2, "band_gap_eV": 0.0, "states_at_fermi_level_per_eV_per_atom": 0.29, "unenhanced_sommerfeld_coefficient_mJ_per_K2_per_mol_of_atoms": 0.68, "density_g_per_cm3": 5.85, "volume_Å3_per_atom": 30.2, "magnetic_order": "antiferromagnetic", "kind_of_order_is_decided_in_this_method": false, "net_moment_μB_per_formula_unit": 0.0, "formation_energy_with_spin_orbit_eV_per_atom": -1.497, "band_gap_with_spin_orbit_eV": 0.0, "states_at_fermi_level_with_spin_orbit_per_eV_per_atom": 0.46, "dimensions_of_bonding": 3, "is_polar": false, "nearest_neighbours_Å": {"Np–Se": 2.89, "Tl–Se": 3.05, "K–Se": 3.22}, "neighbours": {"K1": "6 Se at 3.22 Å [KSe₆ octahedron, angles 79 to 101°]", "K2": "6 Se (2 at 3.30 and 4 at 3.36 Å) [KSe₆ octahedron, angles 81 to 99°]", "Tl": "6 Se at 3.05 Å [TlSe₆ octahedron, angles 84 to 96°]", "Np": "6 Se (4 at 2.89 and 2 at 2.95 Å) [NpSe₆ octahedron, angles 85 to 95°]", "Se1": "3 Np at 2.95 Å and 3 K at 3.30 Å", "Se2": "2 Np at 2.89 Å, 1 Tl at 3.05 Å and 3 K (1 at 3.22 and 2 at 3.36 Å)"}, "lowest_mixture_of_other_formulas": [{"formula": "K2NpSe3", "space_group": "C2/m", "share_of_atoms": 0.609, "formation_energy_eV_per_atom": -1.635, "structure_is_from": "Alexandria"}, {"formula": "KNpSe2", "space_group": "R-3m", "share_of_atoms": 0.188, "formation_energy_eV_per_atom": -1.807, "structure_is_from": "Alexandria"}, {"formula": "Tl4NpSe4", "space_group": "C2/m", "share_of_atoms": 0.141, "formation_energy_eV_per_atom": -0.881, "structure_is_from": "Alexandria"}, {"formula": "Np3Se5", "space_group": "Pnma", "share_of_atoms": 0.062, "formation_energy_eV_per_atom": -1.8, "structure_is_from": "the Materials Project"}], "energy_above_that_mixture_meV_per_atom": 23}, "structure": {"cell": {"a": 8.633, "c": 22.458}, "sites": [["K", "3a", 0, 0, 0], ["K", "9e", 0.5, 0, 0], ["Tl", "3b", 0, 0, 0.5], ["Np", "9d", 0.5, 0, 0.5], ["Se", "6c", 0, 0, 0.2368], ["Se", "18h", 0.1583, 0.8417, 0.097]], "relaxed_in": "r²SCAN+rVV10", "before_relaxation": {"source": "a calculated one from the Alexandria database", "space_group": "R-3m", "cell": {"a": 8.731, "c": 22.642}, "sites": [["K", "3a", 0, 0, 0], ["K", "9e", 0.5, 0, 0], ["Tl", "3b", 0, 0, 0.5], ["Np", "9d", 0.5, 0, 0.5], ["Se", "6c", 0, 0, 0.2348], ["Se", "18h", 0.1522, 0.8478, 0.0991]]}}, "notes_on_the_results": {"notes": ["Through its 6 Se, Tl shares edges with 6 Np. Through its 6 Se, Np shares edges with 2 Tl and 4 Np. That count leaves out K.", "The magnetic order is undecided, since the states that were compared may fill their orbitals differently.", "Any gap is under 0.05 eV. Its Fermi level lies about 0.4 eV below a gap of about 0.8 eV, with 4 holes between them for every 32 atoms. r²SCAN puts the filled 5f levels of neptunium too high and the empty ones too low, which can close a gap."]}, "run_times": {"relaxation_and_ground_state": ["The learned potential PET-OMat, first guess at the structure, which DFT may not use (16 atoms): 6 s on 4 vCPUs (AMD EPYC).", "r²SCAN+rVV10 single point (16 atoms, 25 k-points, spin-polarised): 9.4 min on 4 vCPUs (Intel Xeon).", "r²SCAN+rVV10 single point, 6 runs (spin-polarised): from 79 s (32 atoms, 32 k-points, light settings) to 18 min (32 atoms, 256 k-points) on 16 vCPUs, summing to 46 min.", "r²SCAN+rVV10 relaxation, 4 runs (spin-polarised): from 3.3 min (16 atoms, 448 k-points, 2 steps) to 33 min (16 atoms, 108 k-points, 7 steps) on 16 vCPUs, summing to 56 min.", "r²SCAN+rVV10 single point with band energies (32 atoms, 256 k-points, bands at 35 k-points, spin-polarised): 15 min on 16 vCPUs (Intel Xeon).", "r²SCAN+rVV10 single point with density of states (32 atoms, 25 k-points, 200-point k-mesh for the density of states, spin-polarised): 4.7 min on 16 vCPUs (Intel Xeon).", "r²SCAN+rVV10+SOC single point with density of states (32 atoms, 25 k-points, 200-point k-mesh for the density of states): 45 min on 16 vCPUs (Intel Xeon).", "Together these used 45 vCPU-hours."]}}